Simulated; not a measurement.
{"film": "amorphous In–Ga–Zn oxide (In:Ga:Zn = 2:1:1)", "defect": "an oxygen vacancy", "method": "Plane-wave PAW DFT in VASP 6.6.1, with the potentials In_d, Ga_d_GW, Zn, O and H, at 450 eV, in a periodic amorphous cell of about 72 metal atoms, made self-consistent at the one k-point (¼, ¼, ¼). Each run begins with a rough one in PBEsol, which in a charged cell gives a BRMIX warning, as it starts from neutral atoms. Every run is a single point at a structure that r²SCAN relaxed in our DFT code, in a cell that a learned potential had quenched. A defect's structure is a minimum from a search about one site. It needn't be the lowest there, nor its charge the stable one. The cell has one defect for about 100 O, and a uniform background cancels any charge. Its O are matched to the perfect film's by the least movement, which also names any vacant site, and a distance from the defect is from the nearest of that site and its H. r²SCAN and LAK are meta-GGAs, and HSE06 is a screened hybrid. A shift is a core electron's binding energy, as XPS sees it, less its element's mean in the perfect cell. An initial-state shift has no hole, and is that of the depth of r²SCAN's 1s level, for the metals too. A shift with the hole comes from the cost in total energy of taking an electron from one atom's O 1s, In 3d, Ga 2p or Zn 2p shell and out of the cell, while the valence electrons relax, without spin, and the atoms and the other core electrons are held. That cost less the 1s level's depth is set against its mean over eight O, or two atoms of that metal, drawn at random from the perfect cell, and the difference is added to the initial-state shift. A defect's cell is aligned with the perfect one on the levels of the half of the atoms that lie furthest from the defect. The atoms described are any hydroxyl's O, the nearest metal to any H on metal and, where electrons are trapped, the nearby metal or pair of metals whose spheres gain most s electrons in r²SCAN. Beside an H, those must also match the metals that hold the electrons in our DFT code. If that leaves no O or no metal, the most changed one is added, which is that within 4 Å whose 1s level the defect moves most, up or down. In, Ga and Zn count as bonded to O within 2.65, 2.35 and 2.5 Å, and to H within 2.45, 2.2 and 2.25, and H to O within 1.3.", "film's_making": "The film is modelled by 8 cubic, periodic and stoichiometric cells of 171 atoms, with no surface and no hydrogen of their own. A learned potential cooled each from a melt, at 10 K/ps from 1,900 to 700 K, at no pressure. r²SCAN relaxed the cells to zero pressure, though a cube keeps a shear stress of about 1 GPa, and aged them: it put a vacancy (neutral, and +2) or a proton at each O, or a hydride beside each metal atom, relaxed, undid that and relaxed again, and kept any form that was over 0.04 eV lower with no O–O or metal–metal bond. A wider search can still find lower ones. A sputtered or ALD film isn't made so, and its structure may differ.", "known_errors": "An initial-state shift can have the wrong sign beside a defect: in our first 450 or so defects, r²SCAN's hole added 0.4 to 1.0 eV at a hydroxyl, and took 0.3 to 1.0 eV from a metal with trapped electrons, 0.2 ± 0.1 from a hydride's metal and 0.1 ± 0.2 from an O beside a vacancy. Beside a charged defect that was alone, with no free carriers, the shifts would be roughly 0.2 eV higher for each positive charge and lower for each negative one, which can be 100% of them, and that isn't added. The few drawn atoms leave the zero of the shifts with a hole unsure by about 0.04 eV, or 8% of a shift of 0.5 eV. In five defects' cells, a cutoff of 600 eV or four k-points moved r²SCAN's shifts by at most 0.01 eV, or 2% of their mean size. Between gases, such shifts were within about 5% of those of PySCF with all electrons, though each metal had only two or three gases. No larger cell was tried, and no second code has repeated a film.", "lab_check": "Against hydroxyls' measured O 1s shifts in eight crystalline hydroxides and oxyhydroxides, r²SCAN's were 14% (0.16 eV) off on average, mostly too small, which passes our bar of 25%. LAK's and HSE06's were 12% off. In amorphous InGaZnO₄, ZnGa₂O₄ and ZnAl₂O₄, seven separations of O 1s from a metal's line, less the same in that metal's own oxide, were 92% (0.23 eV) off in r²SCAN, which misses that bar, though the sources themselves scatter by 0.1 to 0.3 eV. The shifts of metal–metal bonds in GaSe and InSe had the right sign and were 33% too small, but are too few for a test. No shift at a vacancy or a hydride was checked.", "series": "XPS shifts: oxygen vacancies in amorphous In–Ga–Zn oxide (In:Ga:Zn = 2:1:1)", "cell": {"name": "cell 3, site 140", "atoms_with_no_defect": "In36 Ga18 Zn18 O99", "side_Å": 13.0, "film's_density_g/cm³": 6.1}, "charge": "0", "metals_about_the_vacant_site_in_the_perfect_film": "GaZn2", "atoms_within_4_Å_of_the_defect_or_described_below,_by_their_numbers_in_this_cell,_xyz_in_Å": "the vacant site: 0.00 0.00 0.00; Zn 67: 0.64 1.49 -0.07; Ga 38: -0.66 -0.09 -1.48; O 143: 2.56 0.98 -0.06; Zn 57: 2.58 -0.91 0.37; O 129: -2.39 -1.10 -1.21; O 155: 1.36 -2.10 1.49; O 132: -0.01 -1.57 -2.55; Zn 60: 0.00 -1.29 2.71; O 79: -1.31 -2.29 1.67; O 152: 0.69 2.61 1.64; O 99: -1.40 1.17 -2.71; Zn 55: -2.84 -1.61 0.69; O 108: 0.28 3.19 -1.04; O 109: -0.47 0.47 3.39; Ga 45: 0.25 -3.43 0.71; Ga 39: -1.25 2.90 -1.99; In 21: 1.48 1.27 3.21; Zn 54: -1.55 -2.77 -2.07; O 167: -2.26 2.53 1.83; O 131: 3.19 -2.15 -0.98", "atoms": [{"line": "O 1s of atom 79", "is": "the most changed O within 4 Å", "neighbours_(and_how_many_O_each_metal_has)": "Zn at 1.93 Å (4 O), Zn at 1.95 Å (4 O), In at 2.14 Å (6 O), Ga at 2.16 Å (5 O)", "from_the_defect_Å": 3.12, "in_the_perfect_film": "Zn at 1.88 Å (4 O), Zn at 1.89 Å (4 O), In at 2.09 Å (6 O)", "moved_from_there_Å": 0.32, "initial-state_shift_in_r²SCAN_eV": -0.21, "of_which_the_change_from_the_perfect_film_eV": 0.58, "shift_with_the_hole_eV": {"r²SCAN": -0.12, "LAK": -0.15, "HSE06": -0.17}}, {"line": "Ga 2p of atom 38", "is": "a metal with a share of the trapped electrons", "neighbours": "O at 1.91, 1.94 and 2.02 Å; nearest metal Zn at 2.48 Å", "from_the_defect_Å": 1.62, "in_the_perfect_film": "O at 1.81, 1.83, 1.88 and 1.94 Å; nearest metal Zn at 2.76 Å", "moved_from_there_Å": 0.24, "s_electrons_gained_in_r²SCAN": 0.14, "initial-state_shift_in_r²SCAN_eV": 0.15, "of_which_the_change_from_the_perfect_film_eV": -0.07, "shift_with_the_hole_eV": {"r²SCAN": -0.3, "LAK": -0.31, "HSE06": -0.35}}], "other_atoms_within_4_Å": {"columns": "the atom (and its neighbours), its distance from the defect in Å, its initial-state shift in r²SCAN, and the change in that from the perfect film, in eV", "rows": ["Zn 67 (3 O, was 4 O) 1.62 0.28 0.74", "O 143 (GaZn2, was GaZn3) 2.74 -0.10 0.02", "Zn 57 (4 O) 2.76 -0.03 -0.04", "O 129 (Ga2Zn2) 2.90 0.72 -0.23", "O 155 (InGaZn2) 2.91 0.42 -0.02", "O 132 (InGaZn2) 3.00 0.20 -0.14", "Zn 60 (4 O) 3.00 -0.02 0.28", "O 152 (In3Zn) 3.16 -0.19 0.06", "O 99 (InGa2) 3.27 0.04 -0.20", "Zn 55 (4 O) 3.34 -0.24 0.12", "O 108 (InGaZn) 3.36 -0.30 -0.04", "O 109 (In3Zn, was In2Zn) 3.45 0.13 0.00", "Ga 45 (5 O, was 4 O) 3.51 -0.20 -0.04", "Ga 39 (4 O) 3.74 -0.24 0.00", "In 21 (5 O) 3.75 -0.03 0.02", "Zn 54 (4 O) 3.79 -0.09 -0.25", "O 167 (In2Ga) 3.85 -0.06 -0.03", "O 131 (In2Zn2) 3.97 -0.33 -0.35"]}, "initial-state_shifts_in_r²SCAN_of_the_cell's_98_O": {"mean_change_from_the_perfect_film_of_the_11_within_4_Å_eV": -0.03, "greatest_eV": {"here": 0.73, "at_the_same_sites_in_the_perfect_film": 0.96}, "number_over_+0.8_eV": {"here": 0, "at_the_same_sites_in_the_perfect_film": 1}}, "mean_seconds_for_one_hole_on_16_vCPUs,_with_the_last_two_starting_from_r²SCAN's_orbitals": {"the start in PBEsol": 252, "r²SCAN": 386, "LAK": 505, "HSE06": 2782}, "run_times": ["r²SCAN ground state, with core levels and field gradients, in VASP, 2 runs (170 to 171 atoms): 584 to 623 s each on 16 vCPUs (Intel Xeon).", "single points with a core hole in r²SCAN, then LAK, then HSE06, in VASP, 2 runs (170 atoms): 3,568 to 4,285 s each on 16 vCPUs (AMD EPYC, Intel Xeon).", "LAK ground state, with core levels and field gradients, in VASP (170 atoms): 836 s on 16 vCPUs (AMD EPYC).", "HSE06 ground state, with core levels and field gradients, in VASP (170 atoms): 2,915 s on 16 vCPUs (AMD EPYC)."]}